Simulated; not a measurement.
{"formula": "YScAu4Zn2", "space_group": "R-3m", "property": "Mössbauer parameters", "of": {"nucleus": "197Au"}, "method": {"name": "r²SCAN", "program": "dft", "known_error": "Those of linear gold(I) were 11 to 38% too small, and those of square-planar gold(III) up to 1.9 mm/s off, most of all where the measured one is near zero."}, "notes": ["Spin–orbit coupling is left out, which can move the gradients at and beside Au. In our tests it moved some heavy elements' by next to nothing, and Bi's in Bi₂Se₃ by over half.", "The line was fitted to shifts from −1.47 to +2.45 mm/s, so one outside that range may be further off."], "values": {"sites": {"Au1": {"isomer_shift_mm_per_s": null, "quadrupole_splitting_mm_per_s": 0.61, "Vzz_1e21_V_per_m2": 5.73, "asymmetry": 0, "Vzz_axis": "along c (along its bonds to Y and Zn)"}, "Au2": {"isomer_shift_mm_per_s": null, "quadrupole_splitting_mm_per_s": 1.73, "Vzz_1e21_V_per_m2": 16.3, "asymmetry": 0, "Vzz_axis": "along c (towards a neighbouring Sc)"}}}, "structure": {"cell": {"a": 4.555, "c": 24.897}, "sites": [["Y", "3a", 0, 0, 0], ["Sc", "3b", 0, 0, 0.5], ["Au", "6c", 0, 0, 0.1226], ["Au", "6c", 0, 0, 0.3891], ["Zn", "6c", 0, 0, 0.2434]], "relaxed_in": "r²SCAN", "starting_structure": "a calculated one from the Alexandria database"}, "ground_state": {"method": "r²SCAN", "program": "dft", "energy_above_hull_meV_per_atom": 58, "magnetic_order": "none"}, "notes_on_the_results": {"notes": ["The parameters are for atoms at rest. Velocities are for the γ ray of 77.3 keV. The splitting has the sign of eQVzz, for the ground level's tabulated quadrupole moment Q of +547 mb (Stone, IAEA, INDC(NDS)-0833, 2021). A site's number counts its element's sites in the structure's order.", "At Au1 the isomer shift comes out as +4.46 mm/s.", "At Au2 the isomer shift comes out as +5.51 mm/s.", "By Löwdin's projections in the DFT code, Au1's d orbitals hold 9.68 electrons, and dxy + dx²−y² − (dxz + dyz)/2 − dz² is −0.01, with z along the axis of Vzz; Au2's d orbitals hold 9.66 electrons, and dxy + dx²−y² − (dxz + dyz)/2 − dz² is +0.02, with z along the axis of Vzz. These counts move charge from anions to cations, so they compare only between sites with like neighbours, and to about 0.03 electron. A positive imbalance makes Vzz more positive, but uneven p orbitals, which aren't counted, often outweigh it.", "The isomer shift is against a source in Pt, from the density at the nucleus by a straight line that is fitted to the measured shifts of 12 sites. It misses those by nearly a fifth of their range, so the shift isn't given as a value."]}, "run_times": {"this_property": ["r²SCAN single point with electric field gradients (8 atoms, 2,916 k-points): 2.1 min on 4 vCPUs (Intel Xeon).", "r²SCAN single point with electric field gradients on a coarser k-mesh as a check (8 atoms, 1,372 k-points): 33 s on 4 vCPUs (Intel Xeon).", "r²SCAN single point (8 atoms, 722 k-points): 22 s on 4 vCPUs (AMD EPYC).", "Together these used 12 vCPU-minutes."]}}